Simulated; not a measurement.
{"formula": "KTi8O16", "space_group": "P-1", "property": "orbital make-up of the electronic states", "method": {"name": "r²SCAN+U (U = 1.4 eV on Ti), with Löwdin's projections of the states", "program": "our DFT code", "known_error": "In our tests on eleven compounds of Cr to Ni, VASP's U, which acts on other orbitals than our DFT code's, gave the d states 1 to 9 points more of the valence edge, in one made the lowest empty state another band's, and moved the d states' centre up by up to 0.4 eV and the anion's p down by up to 0.6 in the five where those were compared, while another choice of orbitals often changes a share by 10 to 60% of itself."}, "notes": ["Our DFT code projects the states on free atoms' orbitals, made orthogonal by Löwdin's method, and our own script averages over energy, so counts and shares are approximate.", "A shell's centre is the mean energy of the middle 80% of its filled states, over all its element's atoms, and its marks are the means around their 10% and 90% points. Its count includes its share of the bonds, so a formally empty shell has one too.", "What a shell has below the lowest energy that is counted, as in the 2s bands of N, O and F, is left out, so its count can be short.", "Energies are from the Fermi level, and states are counted down to −12 eV, or −17 for K 3p. A shell may have gaps between its marks, so its centre is a mean and needn't be a level. Weight in a distant band can pull a mark far out, and the centre too.", "The U lowers the filled states of the shell that it acts on and raises the empty ones, so these figures depend on its size.", "Densities of states are of both spins, and are converged to about 5%, except beside narrow peaks and in dips. Those at the Fermi level are averaged over about 0.1 eV, so beside a steep edge they take in its tail.", "The empty d shell of K isn't projected on, though those of Ca, Sr and Ba are. So the other atoms' figures take in part of that weight, and can read up to about a fifth higher than they would beside one of those three.", "The rest of the states lies in shells that aren't named, such as most elements' outer s, or in no orbital, as between the atoms. Most metals' empty p shells aren't projected on, so their neighbours' counts and shares take in part of that weight.", "The remaining notes are on the crystal's structure and ground state.", "r²SCAN+U can choose the wrong magnetic order, or give one to a crystal that really has none."], "caution": "The crystal's structure or ground state is in some doubt; see the notes after the results.", "structure": {"cell": {"a": 5.946, "b": 7.326, "c": 7.378, "alpha": 87.83, "beta": 78.31, "gamma": 78.22}, "sites": [["K", "1a", 0, 0, 0], ["Ti", "2i", 0.0719, 0.1882, 0.5155], ["Ti", "2i", 0.1671, 0.5125, 0.8173], ["Ti", "2i", 0.3381, 0.4724, 0.1783], ["Ti", "2i", 0.425, 0.8185, 0.4748], ["O", "2i", 0.0254, 0.6266, 0.2942], ["O", "2i", 0.1462, 0.3601, 0.0475], ["O", "2i", 0.1686, 0.7068, 0.6242], ["O", "2i", 0.1704, 0.9491, 0.3634], ["O", "2i", 0.3263, 0.0523, 0.6347], ["O", "2i", 0.3324, 0.2948, 0.377], ["O", "2i", 0.3528, 0.6384, 0.9518], ["O", "2i", 0.4853, 0.3779, 0.7035]], "relaxed_in": "r²SCAN+U (U = 1.4 eV on Ti)", "starting_structure": "a guess, made by putting other elements into another crystal's structure, and relaxing or resizing it with learned potentials"}, "values": {"filled_shells": {"K 3p": {"electrons_per_atom": 6.0, "centre_eV": -14.25, "lower_mark_eV": -14.3, "upper_mark_eV": -14.2}, "Ti 3d": {"electrons_per_atom": 1.9, "centre_eV": -6.13, "lower_mark_eV": -7.4, "upper_mark_eV": -3.3}, "O 2p": {"electrons_per_atom": 4.9, "centre_eV": -5.43, "lower_mark_eV": -7.2, "upper_mark_eV": -3.8}}, "states_at_the_fermi_level_per_eV_per_atom": 0.12, "mean_states_per_eV_per_atom_in_ranges_from_the_fermi_level": {"−1.5 to 0 eV": 0.027, "−0.3 to 0 eV": 0.13, "0 to 0.3 eV": 0.29, "0 to 1.5 eV": 0.99}, "shares_at_the_fermi_level_percent": {"Ti 3d": 89, "O 2p": 9, "the rest": 2}, "states_at_the_fermi_level_per_eV_per_atom_of_its_element": {"Ti 3d": 0.34, "O 2p": 0.017}}, "ground_state": {"method": "r²SCAN+U", "program": "our DFT code", "energy_above_hull_meV_per_atom": 11, "magnetic_order": "ferromagnetic", "kind_of_order_is_decided_in_this_method": false}, "notes_on_the_results": {"notes": ["Within 1.5 eV of the Fermi level the density of states, per eV and atom and averaged over about 0.1 eV, is highest (1.48) at +1.15 eV. Unaveraged, it is under 0.002, as in a gap or a very light band, from about −3.13 to −0.28 eV.", "The remaining notes are on the crystal's structure and ground state.", "The magnetic order is undecided, since the lowest states are too close to rank with confidence.", "The electrons with a U may settle in several states, and this is the lowest that a search found in this cell.", "The ground state's Fermi level lies about 0.2 eV above a gap of about 2.9 eV, with 1 electron between them for every 25 atoms. A functional without exact exchange, or a high symmetry, can spread out a carrier that the real crystal traps.", "The crystal comes out as a metal with its U, which suits insulators: a U favours moments, and an order of charges or orbitals that would open a gap can be missed."]}, "run_times": {"this_property": ["Our DFT code, r²SCAN+U single point with density of states (25 atoms, 150 k-points, 972-point k-mesh for the density of states, spin-polarised): 7.3 min on 16 vCPUs (Intel Xeon)."]}}